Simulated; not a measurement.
{"formula": "Rb2In2B2P4O16(OH)2", "space_group": "P-1", "property": "band gap under pressure", "method": {"name": "r²SCAN, from cells of slightly less and more volume with the shape and atoms relaxed, at 0 K", "program": "dft", "known_error": "In our tests of r²SCAN on nine mostly stiff crystals without moments, the gap's dE/d ln V was on average 1.0 eV from the measured one and its dE/dP 7 meV per GPa, though a soft crystal's error per GPa can be many times that."}, "notes": ["The remaining notes are on the crystal's structure and ground state.", "The gap in r²SCAN is typically 20 to 30% too narrow, by our tests."], "values": {"gap_slope_with_pressure_meV_per_GPa": 81.4, "gap_slope_with_log_volume_eV": -4.9, "least_direct_gap_slope_with_log_volume_eV": -4.77, "hydrostatic_bulk_modulus_GPa": 60.1}, "structure": {"cell": {"a": 5.342, "b": 8.405, "c": 8.461, "alpha": 87.72, "beta": 80.11, "gamma": 86.92}, "sites": [["Rb", "2i", 0.2232, 0.3288, 0.1173], ["In", "2i", 0.2192, 0.8116, 0.2055], ["H", "2i", 0.0961, 0.8771, 0.5284], ["B", "2i", 0.3912, 0.7278, 0.5632], ["P", "2i", 0.284, 0.9345, 0.8092], ["P", "2i", 0.3087, 0.4186, 0.6943], ["O", "2i", 0.0363, 0.9844, 0.7453], ["O", "2i", 0.0633, 0.3602, 0.7906], ["O", "2i", 0.2197, 0.808, 0.4628], ["O", "2i", 0.2248, 0.818, 0.9532], ["O", "2i", 0.2508, 0.5979, 0.6566], ["O", "2i", 0.3729, 0.3304, 0.5334], ["O", "2i", 0.4264, 0.075, 0.8469], ["O", "2i", 0.4617, 0.841, 0.6728], ["O", "2i", 0.4697, 0.5991, 0.2132]], "relaxed_in": "r²SCAN", "starting_structure": "a measured one from the Crystallography Open Database"}, "ground_state": {"method": "r²SCAN", "program": "dft", "energy_above_hull_meV_per_atom": 0, "band_gap_eV": 5.07, "magnetic_order": "none"}, "notes_on_the_results": {"notes": ["With 2% less and more volume (steps of 0.02 in ln V), and the shape and atoms relaxed, the pressure changes by +1.27 and −1.14 GPa, which is a bulk modulus of 60.1 GPa. Each 1% of volume changes a by 0.31%, b by 0.50% and c by 0.19%, and the angles too.", "The r²SCAN gap changes by +97 meV when squeezed and by −99 meV when stretched, so dE/d ln V is −4.90 eV and dE/dP is 81.4 meV per GPa.", "The least direct gap changes by +94 meV when squeezed and by −97 meV when stretched, so its dE/d ln V is −4.77 eV and its dE/dP is 79.3 meV per GPa."]}, "run_times": {"this_property": ["r²SCAN relaxation in a fixed cell, 11 runs (30 atoms, 112 k-points): from 39 s (5 steps) to 80 s (6 steps) on 16 vCPUs (AMD EPYC), summing to 11 min.", "r²SCAN single point with band energies, 3 runs (30 atoms, 32 k-points, bands at 67 k-points): 17 to 19 s each on 16 vCPUs (AMD EPYC), summing to 54 s.", "Together these used 3.1 vCPU-hours."]}}